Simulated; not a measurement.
{"formula": "MgTi2O5", "space_group": "Cmcm", "property": "barrier to an ion's migration", "of": {"ion": "Mg", "charge": 2, "mechanism": "interstitial", "path": "the easiest"}, "method": {"name": "r²SCAN in a supercell, on paths from nudged elastic bands in the learned potential PET-MAD", "program": "The DFT code, with UPET 0.3.1 and ASE 3.30 for the paths", "known_error": "For insulators' own interstitials we have compared only four barriers with measurements, and plain r²SCAN was 0.2 to 0.4 eV too low for F in three fluorites, and 0.06 for Ag in AgBr."}, "notes": ["The barrier is the least energy, above the lowest form of one isolated interstitial, at which the hops that were found join into an endless path. The energy to make the interstitial, its binding to other defects, and zero-point motion are left out.", "The supercell has 80 atoms and repeats every 9.7 Å, with the crystal's lattice held. The interstitial is made by adding Mg²⁺, against a uniform background charge, so no polaron goes with it.", "The potential's own values, the hops' lengths and the size corrections come from structures that the learned potential PET-MAD relaxed and DFT didn't. The potential was trained on r²SCAN, and has no notion of charge.", "Each energy has its own size correction, for the strain between the defect and its periodic copies, which the potential finds in a cell of 320 atoms.", "Fixed settings of the search for hops, unless a run says otherwise: BFGS relaxes the defect's forms to 0.015 eV/Å or for 150 steps, whichever comes first. A band starts with 5 to 9 images between its ends, and has springs of 1 eV/Å² and the improved tangent. FIRE moves it to 0.3 eV/Å or for 25 steps, and then, with its top image climbing and looser limits for the others, to 0.04 eV/Å or for 80 steps. A band that passes a resting place is split there. A top image that hasn't settled is then moved on its own, by BFGS. A hop is given up if its ends relax to other places, if over 0.12 eV/Å is left on its top image, or if an atom jumps over 2.2 Å between images. In a larger cell BFGS relaxes each form and saddle to 0.01 eV/Å or for 110 steps, with a saddle kept from moving along its band. Any band still running 120 minutes into the search is stopped, and so is any relaxation at 180 minutes.", "Fixed settings of DFT's correction of a hop: it takes up to 10 quasi-Newton steps, which start from the potential's force constants and move no atom over 0.2 Å. They end once the next is predicted to change the energy by under 0.02 eV, or 0.06 after the last that is allowed, and that change is added. A saddle whose first forces reach 0.15 eV/Å (rms) is also tested by a step off it, if any step is left.", "The remaining notes are on the crystal's structure and ground state.", "In a wide-gap oxide of Ti, V, Nb, Ta, Mo or W, the gap in r²SCAN is typically 0 to 15% below the measured edge of absorption, by our tests."], "caution": "Some of these results are doubtful; see the notes after them.", "structure": {"cell": {"a": 3.728, "b": 9.724, "c": 10.015}, "sites": [["Mg", "4c", 0, 0.196, 0.25], ["Ti", "8f", 0, 0.1328, 0.5672], ["O", "4c", 0, 0.7833, 0.25], ["O", "8f", 0, 0.0465, 0.113], ["O", "8f", 0, 0.3137, 0.0623]], "relaxed_in": "r²SCAN", "starting_structure": "a calculated one from the Materials Project"}, "values": {"barrier_eV": 0.96, "path_crosses_the_crystal": "along a", "hops_calculated_in_DFT": [{"between": "form A and form C", "length_Å": 1.96, "direction": "in the ab plane", "saddle_above_the_lowest_form_eV": 0.96}, {"between": "form B and form B", "length_Å": 3.1, "direction": "in the bc plane", "saddle_above_the_lowest_form_eV": 1.08}], "neighbours_of_the_ion_that_moves_farthest": {"at_the_limiting_saddle": "3 O at 1.89 to 1.92 Å and 2 Mg at 2.80 to 2.99 Å", "nearest_other_atom_there": "O at 2.86 Å", "nearest_O_there_had_they_not_moved": "1.83 Å", "nearest_O_when_it_is_on_its_lattice_site": "6 at 2.00 to 2.20 Å"}, "size_correction_in_the_barrier_eV": 0.03, "by_the_learned_potential_alone": {"barrier_eV": 0.97, "energies_along_the_limiting_hop_without_size_correction_eV": [0.0, 0.15, 0.55, 0.85, 0.94, 0.78, 0.65], "limiting_hop_bows_by_Å": 0.0}}, "ground_state": {"method": "r²SCAN", "program": "dft", "energy_above_hull_meV_per_atom": 0, "magnetic_order": "none"}, "notes_on_the_results": {"notes": ["As the potential relaxes it, without DFT, the interstitial can rest in several forms. Form A is at (0.50, 0.03, 0.25), with 5 O at 2.08 to 2.18 Å, 4 more O at 2.82 to 3.04 Å and 4 Ti at 3.12 Å. Form B, which is 0.41 eV higher, is at (0.50, 0.05, 0.15), with 5 O at 1.96 to 2.15 Å and 5 Ti at 2.82 to 3.09 Å. Form C, which is 0.71 eV higher, is a pair of Mg atoms 3.07 Å apart, in place of one on a site of Mg.", "On the potential's interstitial and saddle, r²SCAN found forces of 0.12 eV/Å (rms). Relaxing them in r²SCAN moved atoms by up to 0.05 Å. That took 1 step for the interstitial and 1 step for the saddle.", "By the potential alone, on structures that it relaxed and with its size corrections, joining hops into one network in the ac plane takes 0.04 eV more than its own easiest path.", "No barrier is given for all three directions, since the search in the learned potential failed to reach the saddle of a hop that may decide the barrier, and a second search, in PET-OMat, gave no sound path either.", "In the supercell the potential has 0.94 eV for the saddle that limits its own easiest path, and on the same structures, with no atom moved, a second potential, PET-OMat, has 0.91 eV.", "The search follows a limited number of forms and hops, and can miss a lower path. Of 40 candidate hops, 25 were followed to a saddle, and 21 of those proved to be several hops in a row."]}, "run_times": {"this_property": ["The learned potential PET-MAD, relaxations and nudged elastic bands for an interstitial's hops (81 atoms, at least 25 paths, minima and saddles relaxed again with 321 atoms): 81 min on 16 vCPUs (AMD EPYC).", "The learned potential PET-MAD, finite-difference Hessian to precondition DFT's steps, 3 runs (81 atoms): 54 to 63 s each on 4 vCPUs (Intel Xeon), summing to 3.0 min.", "r²SCAN single point, 6 runs (81 atoms, 1 k-point, charged cell): 27 to 38 s each on 4 vCPUs (AMD EPYC), summing to 3.5 min.", "Together these used 22 vCPU-hours."]}}